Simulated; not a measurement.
{"formula": "ScAl3C3", "space_group": "P6_3/mmc", "property": "Seebeck coefficient against doping and temperature", "of": {"carriers": "electrons"}, "method": {"name": "Boltzmann equation at a constant relaxation time, on HSE06's bands with spin–orbit coupling, as our own script fitted them to its levels and r²SCAN's", "program": "The DFT code and BoltzTraP2 26.3.1", "known_error": "In our tests on 16 doped crystals with gaps under 1 eV in r²SCAN, it missed 66 measured coefficients by 20 μV/K in the median, and nine in ten by under 70. Our checks add no k-points between the lines that a note describes, so a value can occasionally be off by several times what they show, above all where many bands cross near an edge, as in a supercell."}, "notes": ["Each mass is that of one parabolic band with as many electrons and the same conductivity or Seebeck coefficient. Those are of the electrons alone, and count the undoped crystal's own among them.", "The values without an axis are for grains of all orientations side by side.", "While one sign of carrier conducts, the coefficient depends on how the relaxation time changes with energy, and not on its length. The second set of values has scattering in proportion to the density of states, which in doped crystals missed measurements by more, nearly always falling short, and sometimes had the wrong sign.", "The highest power factor is sought among the dopings of 10¹⁷ to 10²¹ per cm³ that give the coefficient the carriers' own sign, and leave the Fermi level within 0.5 eV of the gap.", "Doping only moves the Fermi level in the static crystal's bands, which is crude at 10²¹ per cm³. Phonon drag and polarons are left out, and whether the crystal can be so doped or so heated isn't calculated.", "The remaining notes are on the crystal's structure and ground state.", "In an intermetallic compound, boride, carbide or silicide of a transition metal, the gap in r²SCAN can be too wide as well as too narrow."], "caution": "Some of these results are doubtful; see the notes after them.", "structure": {"cell": {"a": 3.346, "c": 16.722}, "sites": [["Sc", "2a", 0, 0, 0], ["Al", "2c", "1/3", "2/3", 0.25], ["Al", "4f", "1/3", "2/3", 0.6295], ["C", "2d", "1/3", "2/3", 0.75], ["C", "4f", "1/3", "2/3", 0.0869]], "relaxed_in": "r²SCAN", "starting_structure": "a measured one from the Crystallography Open Database"}, "values": {"net_doping_per_cm3": [1e+18, 1e+19, 1e+20, 1e+21], "seebeck_coefficient_microvolt_per_K": {"300 K": [-498, -302, -127, -36], "600 K": [-588, -393, -205, -68], "900 K": [-336, -441, -256, -96]}, "seebeck_coefficient_with_scattering_by_density_of_states_microvolt_per_K": {"300 K": [-451, -257, -91, -12], "600 K": [-533, -341, -156, -36], "900 K": [-75, -375, -201, -60]}, "seebeck_coefficient_by_axis_microvolt_per_K": {"a": {"300 K": [-498, -303, -128, -39], "600 K": [-592, -396, -207, -73], "900 K": [-517, -450, -260, -102]}, "c": {"300 K": [-495, -299, -124, -11], "600 K": [-569, -382, -191, null], "900 K": [119, -390, -228, null]}}, "conductivity_over_relaxation_time_1e18_per_ohm_m_s": {"300 K": [0.075, 0.75, 7.3, 63], "600 K": [0.072, 0.72, 7.1, 61], "900 K": [0.13, 0.69, 6.8, 60]}, "conductivity_over_relaxation_time_by_axis_1e18_per_ohm_m_s": {"a": {"300 K": [0.093, 0.93, 9.1, 83], "600 K": [0.09, 0.9, 8.9, 82], "900 K": [0.14, 0.88, 8.6, 80]}, "c": {"300 K": [0.039, 0.39, 3.7, 23], "600 K": [0.036, 0.36, 3.4, null], "900 K": [0.11, 0.32, 3.0, null]}}, "undoped_seebeck_coefficient_microvolt_per_K": {"600 K": -46, "900 K": -58}, "undoped_seebeck_coefficient_with_scattering_by_density_of_states_microvolt_per_K": {"600 K": 302, "900 K": 194}, "undoped_seebeck_coefficient_by_axis_microvolt_per_K": {"a": {"600 K": -511, "900 K": -384}, "c": {"600 K": 489, "900 K": 357}}, "undoped_conductivity_over_relaxation_time_1e18_per_ohm_m_s": {"600 K": 0.0054, "900 K": 0.11}, "undoped_conductivity_over_relaxation_time_by_axis_1e18_per_ohm_m_s": {"a": {"600 K": 0.0043, "900 K": 0.089}, "c": {"600 K": 0.0075, "900 K": 0.14}}, "undoped_carriers_of_each_sign_per_cm3": {"600 K": 3.7e+16, "900 K": 7.9e+17}, "fermi_level_above_the_conduction_band_bottom_eV": {"300 K": [-0.08, -0.02, 0.07, 0.31], "600 K": [-0.23, -0.1, 0.03, 0.3], "900 K": [-0.36, -0.21, -0.02, 0.29]}, "conductivity_mass_in_electron_masses": {"300 K": [0.37, 0.38, 0.38, 0.45], "600 K": [0.39, 0.39, 0.4, 0.46], "900 K": [0.41, 0.41, 0.42, 0.47]}, "seebeck_mass_in_electron_masses": {"300 K": [1.0, 1.0, 1.1, 1.2], "600 K": [1.1, 1.1, 1.1, 1.2], "900 K": [1.1, 1.1, 1.1, 1.1]}, "highest_power_factor_over_relaxation_time_1e10_W_per_m_K2_s": {"300 K": 12, "600 K": 34, "900 K": 60}, "doping_at_that_power_factor_per_cm3": {"300 K": 1e+20, "600 K": 3e+20, "900 K": 5e+20}, "seebeck_coefficient_at_that_power_factor_microvolt_per_K": {"300 K": -130, "600 K": -128, "900 K": -140}, "gap_of_these_bands_eV": 0.74}, "ground_state": {"method": "r²SCAN", "program": "dft", "energy_above_hull_meV_per_atom": 0, "magnetic_order": "none"}, "notes_on_the_results": {"notes": ["The bands are r²SCAN's, corrected by a fit to HSE06's own levels at 44 k-points. Near the edges the fit misses a point that is left out of it by about 1 meV, on average.", "The bands have a gap of 0.74 eV, against a gap of 0.29 eV in r²SCAN with spin–orbit coupling.", "The sums count the calculated bands' states within 1.2 eV of the band edges, with BoltzTraP2's limit on the Fermi function's argument (fd._FD_XMAX) set to 60. For the second set, our script finds the mean squared velocity at each energy in bins of 0.005 meV, on up to eight randomly shifted k-meshes.", "BoltzTraP2 interpolated the bands from 226 k-points that symmetry leaves distinct, and misses further points near the edges by about 1 meV. The crystal's lattice planes lie up to 16.7 Å apart, so each k-point near a band edge was put on a line of 12 across the zone, at right angles to those planes. As a check, the sums were repeated with lines of half as many, and with a Fourier series that is smoother from one line to the next, each time with other random shifts. That changes the given tables of Seebeck coefficients and conductivities by 5% or less, with a coefficient's size taken as at least 86 μV/K and at most 500. Any that it changes by over 5%, or doesn't give, is null, as is an axis's coefficient wherever its conductivity is. So is any mass or power factor that rests on one, or itself changes by over 10%, or whose best doping isn't settled.", "The undoped crystal's own electrons and holes change the coefficient by 10 μV/K or more up to 10¹⁸ per cm³ at 900 K, and the second set's often at heavier doping and lower temperature too. Those values hang on the gap, and on giving electrons and holes the same relaxation time.", "The undoped values hang on the gap, and the coefficient above all on the assumption that electrons and holes have the same relaxation time. At 600 and 900 K the two sets disagree even in its sign, so the bands alone don't settle it. At 600 K they hold only for a perfect crystal, since a real one's defects can outnumber so few carriers. At 300 K so few carriers cross the gap that they aren't given."]}, "run_times": {"this_property": ["r²SCAN+SOC single point with band energies, 5 runs (14 atoms, 162 k-points): from 10 s (bands at 42 k-points) to 25 s (bands at 116 k-points) on 16 vCPUs, summing to 74 s.", "Gaussian-process model of a hybrid's correction to the bands, 3 runs: 1 to 2 s each on 4 vCPUs (Intel Xeon), summing to 4 s.", "HSE06+SOC single point with band energies, 2 runs (14 atoms, 72 k-points, light settings): 65 s (bands at 18 k-points) and 86 s (bands at 12 k-points) on 16 vCPUs (AMD EPYC).", "BoltzTraP2, band interpolation and Boltzmann transport, 3 runs (14 atoms, 8 bands): from 17 s (226 irreducible k-points) to 20 s (184 irreducible k-points) on 4 vCPUs (AMD EPYC), summing to 56 s.", "Together these used 64 vCPU-minutes."]}}